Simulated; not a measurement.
{"formula": "SrZnO2", "space_group": "Pnma", "property": "barrier to an ion's migration", "of": {"ion": "Zn", "charge": 2, "mechanism": "vacancy", "path": "the easiest that leads in all three directions"}, "method": {"name": "r²SCAN in a supercell, on paths from nudged elastic bands in the learned potential PET-OMat", "program": "The DFT code, with UPET 0.3.1 and ASE 3.30 for the paths", "known_error": "For doubly charged ions in crystals without moments we have compared only four barriers with measurements, which plain r²SCAN missed by 0.1 to 0.3 eV, three of them too low; the highest of those barriers is about 2.7 eV."}, "notes": ["The barrier is the least energy, above the lowest form of one isolated vacancy, at which the hops that were found join into one network in three directions. The energy to make the vacancy, its binding to other defects, and zero-point motion are left out.", "The potential's own values come from structures that the learned potential PET-OMat relaxed and DFT didn't. The potential was trained on PBE, and has no notion of charge.", "Within one search, any second potential only recalculates the energies, with no atom moved, and its figures aren't given here.", "The search follows a limited number of forms and hops, and can miss a lower path.", "Fixed settings of the search for hops, unless a run says otherwise: BFGS relaxes the defect's forms to 0.015 eV/Å or for 150 steps, whichever comes first. A band starts with 5 to 9 images between its ends, and has springs of 1 eV/Å² and the improved tangent. FIRE moves it to 0.3 eV/Å or for 25 steps, and then, with its top image climbing and looser limits for the others, to 0.04 eV/Å or for 80 steps. A band that passes a resting place is split there. A top image that hasn't settled is then moved on its own, by BFGS. A hop is given up if its ends relax to other places, if over 0.12 eV/Å is left on its top image, or if an atom jumps over 2.2 Å between images. In a larger cell BFGS relaxes each form and saddle to 0.01 eV/Å or for 110 steps, with a saddle kept from moving along its band. Any band still running 120 minutes into the search is stopped, and so is any relaxation at 180 minutes.", "Fixed settings of DFT's correction of a hop: it takes up to 10 quasi-Newton steps, which start from the potential's force constants and move no atom over 0.2 Å. They end once the next is predicted to change the energy by under 0.02 eV, or 0.06 after the last that is allowed, and that change is added. A saddle whose first forces reach 0.15 eV/Å (rms) is also tested by a step off it.", "The remaining notes are on the crystal's structure and ground state.", "The gap in r²SCAN is typically 20 to 30% too narrow, by our tests."], "caution": "Some of these results are doubtful; see the notes after them.", "structure": {"cell": {"a": 5.818, "b": 3.337, "c": 11.331}, "sites": [["Sr", "4c", 0.1924, 0.25, 0.1311], ["Zn", "4c", 0.2935, 0.25, 0.8689], ["O", "4c", 0.049, 0.25, 0.7418], ["O", "4c", 0.2619, 0.25, 0.4585]], "relaxed_in": "r²SCAN", "starting_structure": "a measured one from the Crystallography Open Database"}, "values": {"barrier_in_all_three_directions_eV": 4.15, "hops_calculated_in_DFT": [{"between": "two Zn sites", "length_Å": 5.18, "saddle_above_the_lowest_form_eV": 4.15}, {"between": "two Zn sites", "length_Å": 3.96, "direction": "along ⟨201⟩", "saddle_above_the_lowest_form_eV": 4.32}, {"between": "two Zn sites", "length_Å": 5.93, "saddle_above_the_lowest_form_eV": 4.7}], "neighbours_of_the_moving_ion": {"at_the_limiting_saddle": "2 O at 1.79 Å", "nearest_other_atom_there": "O at 2.52 Å", "nearest_O_there_had_they_not_moved": "1.59 to 1.79 Å", "nearest_O_when_it_is_on_its_lattice_site": "4 at 1.94 to 2.02 Å"}, "by_the_learned_potential_alone": {"barrier_in_all_three_directions_without_size_correction_eV": 4.04, "energies_along_the_limiting_hop_without_size_correction_eV": [0.01, 0.52, 1.72, 2.58, 3.19, 3.67, 4.04, 3.03, 1.75, 0.55, 0.01], "limiting_hop_bows_by_Å": 0.4}}, "ground_state": {"method": "r²SCAN", "program": "dft", "energy_above_hull_meV_per_atom": 0, "magnetic_order": "none"}, "notes_on_the_results": {"notes": ["The supercell has 64 atoms and repeats every 8.9 Å, with the crystal's lattice held. The vacancy is made by removing Zn²⁺, against a uniform background charge, so no polaron goes with it. PET-MAD was tried first, but didn't reach the saddle of a hop that might decide the barrier.", "The path also needs 1 other kind of hop, with a lower saddle, which this calculation left to the potential.", "The barrier isn't corrected for the strain between the defect and its periodic copies, which is often worth 0.1 eV. The potential's correction, from a cell of 256 atoms (16.2 Å), wasn't applied, since its energies, on structures that it relaxed and DFT didn't, shift there against each other by up to 0.47 eV, which is more than strain would explain, so the cell's size may matter more than usual. By a sum over point charges, the charge's interaction with its copies makes the barrier too high by about 1.7 eV divided by the static permittivity, which wasn't calculated.", "On the potential's vacancy and saddle, r²SCAN found forces of 0.18 eV/Å (rms). Relaxing them in r²SCAN moved atoms by up to 0.09 Å. That took 2 steps for the vacancy and 2 steps for the saddle.", "The easiest path, which crosses the crystal along b, takes 1.45 eV with a size correction, by a calculation that rests partly on structures which only the potential PET-MAD relaxed.", "The potential's own barrier is rough, as any over 3 eV is, since a potential learns few cells that are so squeezed.", "The remaining notes are on the crystal's structure and ground state.", "Learned potentials relaxed some other structures of this formula and put them higher, and DFT didn't calculate them, so one may still be lower."]}, "run_times": {"this_property": ["The learned potential PET-MAD, relaxations and nudged elastic bands for a vacancy's hops (63 atoms, at least 6 paths, minima and saddles relaxed again with 255 atoms): 35 min on 16 vCPUs (AMD EPYC).", "The learned potential PET-OMat, relaxations and nudged elastic bands for a vacancy's hops (63 atoms, at least 6 paths, minima and saddles relaxed again with 255 atoms): 10 min on 16 vCPUs (AMD EPYC).", "The learned potential PET-OMat, finite-difference Hessian to precondition DFT's steps, 4 runs (63 atoms): 29 to 37 s each on 4 vCPUs (AMD EPYC), summing to 2.2 min.", "r²SCAN single point, 14 runs (63 atoms, 1 k-point, charged cell): 20 to 48 s each on 4 vCPUs (AMD EPYC), summing to 7.8 min.", "Together these used 13 vCPU-hours."]}}